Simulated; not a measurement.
{"title": "First ligand exchange, on hydroxylated hexagonal La₂O₃(0001), with 10.0 OH per nm²: HfCp(NMe₂)₃ binds at O–H and loses NMe₂ as HNMe₂", "sort": "first ligand exchange", "process": "Steps of this sort occur in a precursor's half-cycle of atomic layer deposition. These molecules and this surface are one of many combinations that were calculated for comparison, and need not be a working process.", "equation": "O–H* + HfCp(NMe₂)₃ → O–Hf(C₅H₅)(NMe₂)₂* + HNMe₂", "notation": "A star marks what is bound to the surface. Cp is cyclopentadienyl and NMe₂ is dimethylamido.", "surface": "hydroxylated hexagonal La₂O₃(0001), with 10.0 OH per nm²", "molecules": ["HfCp(NMe₂)₃, (cyclopentadienyl)tris(dimethylamido)hafnium", "HNMe₂, dimethylamine"], "series": [{"series": "on several surfaces: HfCp(NMe₂)₃ binds at X–H and loses NMe₂ as HNMe₂", "what_changes": "the surface", "here": "hydroxylated hexagonal La₂O₃(0001), with 10.0 OH per nm²"}, {"series": "on hydroxylated hexagonal La₂O₃(0001), with 10.0 OH per nm²: M(C₅H₅)(NMe₂)₃ binds at O–H and loses NMe₂ as HNMe₂", "what_changes": "the central atom M", "here": "Hf"}, {"series": "on hydroxylated hexagonal La₂O₃(0001), with 10.0 OH per nm²: a precursor of Hf binds at O–H and loses NMe₂ as HNMe₂", "what_changes": "the rest of the precursor", "here": "HfCp(NMe₂)₃"}, {"series": "on hydroxylated hexagonal La₂O₃(0001), with 10.0 OH per nm²: HfCp(NMe₂)₃ loses one NMe₂ after another, the first as it arrives from the gas", "what_changes": "the number of ligands already lost", "here": 0}], "method": {"slab": "The slab was cut from the bulk crystal, with 2 layers of five planes, of which the lowest is held. Water was split on it, at places that were sought with the learned potential PET-MAD and ranked in r²SCAN+rVV10. Its top layer is an oxyhydroxide, with one OH in twelve buried. Its back is bare and relaxed. The cell has r²SCAN+rVV10's own lattice constants. The ending has many forms. This is the lowest that a search found in this cell, and an adsorbate may bring about a lower one. For this record DFT relaxed all but the 45 held atoms of the slab's 108 (La₃₆H₁₂O₆₀), in a periodic cell of 11.79 by 11.79 Å at 120° (1.20 nm²) that is 30 Å high. Any DFT that went into making the slab beforehand, as for its lattice constants, was done in our DFT code, another plane-wave PAW code.", "dft": "Plane-wave PAW DFT in VASP 6.6.1, with a cutoff of 500 eV, the Γ point alone, Gaussian smearing of 0.01 eV and a dipole correction. Each gas is one molecule in a box, at the same cutoff. The PAW datasets are VASP's C_GW_new, H_GW, Hf_sv_GW, La_GW, N_GW_new and O_GW_new, whose projectors are applied in real space on slabs. Structures were converged on r²SCAN+rVV10's own forces, to 0.03 eV/Å unless a doubt says otherwise, by our optimiser, in which a learned potential only chooses the next point. Each energy is then a single point from a fresh start, with its total moment held at a whole number. Where a closed shell on a slab had orbitals that polarise easily, or a narrow gap, a start with opposed moments was tried too, and a triplet if that won, if the gap was narrow or, in r²SCAN+rVV10, if one atom had filled and empty levels close together. A molecule with a small gap was tried at other total moments. Other methods began from r²SCAN+rVV10's moments, and on a slab kept an open shell's total. The lowest state is given, and that search can miss a lower one. The values in HSE06-D3(BJ), rev-vdW-DF2 and RPBE are such single points on r²SCAN+rVV10's structures, and not those methods' own minima or saddles. RPBE has no dispersion term, so can put a state that dispersion binds, as it does a large adsorbed molecule, far too high. Short launches in RPBE start each run, seed its spins, and print the charges of r²SCAN+rVV10's orbitals, which they then hold still. Their energies and forces, of which VASP can warn, aren't used.", "search": "Paths were searched with the potential PET-MAD (PET-MAD-S 1.6, learned from r²SCAN without spin), with D3(BJ) added. From 32 choices of reacting atoms it relaxed 224 poses with the bonds half made, tried to climb from 32 of them to saddles, and drove the bonds from 20 other starts, and found 48 paths, repeats included. The choices were of these sorts: at an OH bonded to two La, with that group's own hydrogen; at an OH bonded to three La, with that group's own hydrogen; at an OH bonded to three La, with the proton of a neighbour, an OH bonded to two La; at an OH bonded to two La, with the proton of a neighbour, an OH bonded to three La; at an OH bonded to three La, with that group's own hydrogen, from a start that also touches an OH bonded to three La. A second learned potential made 191 further searches for saddles and relaxed 200 poses of the adsorbed gas. The path that is given began as the second potential's proposal. 10 of the lowest paths were then tried in DFT. The record gives one that runs downhill from the gas if there is one, and otherwise the lowest, preferring those without side reactions. Each saddle has a negative curvature in DFT, and was followed down on both sides. A lower path, or another reaction altogether, may exist. Any barrier between the gas and the path's start wasn't searched for in DFT.", "zero_point_terms": "They are harmonic, from the vibrations of 16 atoms at and around the reacting bonds, with all the others held. Each is for r²SCAN+rVV10's own states, and needn't suit a method whose value is between others. None is given for a value whose free molecule isn't wholly among those atoms. DFT's are from central differences of 0.03 Å, which soften the turning of an X–H, so that a free H₂'s or HF's reads up to about 200i cm⁻¹. "}, "known_errors": ["This sort of step missed our check against measurements. Against 4 measured apparent activation energies, of silanes with silica's OH and of water with Al–CH₃, with zero-point terms added, r²SCAN+rVV10 was off by 0.27 eV on average (31% of their mean size), and too low in 2. On the same structures the error was 0.26 eV (30%) in HSE06-D3(BJ), 0.28 eV (33%) in rev-vdW-DF2, 0.48 eV (56%) in RPBE. Of 5 differences over 0.3 eV between those cases, r²SCAN+rVV10 had the right sign in 3, and was off by 0.45 eV (55%) on average. One reference was measured in supercritical CO₂, and one is our slope through two measured rates. No barrier of a metal precursor, or on a nitride, was checked. As a rough test of energies, one molecule's ligand exchanges in r²SCAN+rVV10 released this share of a whole cycle's measured heat, which includes the film's condensation: 72% for Al₂O₃. These checks, and any counts of repeated searches, are from calculations in our DFT code, another code. On our DFT code's structures for 81 cases, VASP's barriers and energies differed from that code's by a mean 0.016 eV in r²SCAN+rVV10 (1.4% of their mean size), by 0.009 eV or less in HSE06-D3(BJ) and RPBE (under 1%), and by 0.031 eV in rev-vdW-DF2 (3%). In the 38 quickest of 64 cases that were repeated whole, r²SCAN+rVV10's values differed by a median 0.013 eV (1%). But three of those searches ended with another path or site, and had values up to fourfold, or 1.5 eV, apart.", "In 97 random steps of this kind, searched with one potential, a second search with twice the tries found a path more than 0.1 eV lower, or one with no barrier, in 16, where barriers averaged 0.9 eV. Three slower ones hadn't ended, and neither search can find a mechanism that wasn't among its routes.", "In our DFT code, a finer k-mesh moved barriers and reaction energies by under 0.01 eV on average (under 1%), and by 0.17 eV at most.", "Energies are electronic ones, extrapolated to no smearing, with no zero-point, thermal or entropy terms and no spin–orbit coupling. They hold for this slab and coverage, and the slab's size wasn't varied for this case."], "reacting_bonds": {"site_and_mechanism": "at an OH bonded to three La, with that group's own hydrogen", "bonds_to_form": ["H94–N121", "Hf109–O91"], "bonds_to_break": ["O91–H94"], "bonds_free_to_break_or_stay": ["Hf109–N121"]}, "outcome": "One saddle was found on the path.", "values": [{"quantity": "barrier", "definition": "The energy of the saddle less that of the adsorbed complex. The path itself starts 0.03 eV above the latter, and no barrier between those two was calculated.", "eV": {"r²SCAN+rVV10": 0.3, "HSE06-D3(BJ)": 0.3, "rev-vdW-DF2": 0.26, "RPBE": 0.14}, "agreement": "The slab's 3 methods with dispersion span 0.04 eV, or 13% of r²SCAN+rVV10's value.", "zero_point_term_to_add_eV": {"r²SCAN+rVV10": -0.11}}, {"quantity": "saddle's energy from the gas", "definition": "The energy of the saddle less that of the reactants apart. It's negative where the saddle lies below the gas's level.", "eV": {"r²SCAN+rVV10": -1.15, "HSE06-D3(BJ)": -1.31, "rev-vdW-DF2": -0.86, "RPBE": 1.5}, "agreement": "The slab's 3 methods with dispersion agree on the sign, and span 0.45 eV, or 39% of r²SCAN+rVV10's value. RPBE, without dispersion, has the opposite sign to r²SCAN+rVV10."}, {"quantity": "reverse barrier", "definition": "The energy of the saddle less that of the path's end.", "eV": {"r²SCAN+rVV10": 0.81, "HSE06-D3(BJ)": 0.82, "rev-vdW-DF2": 0.8, "RPBE": 0.78}, "agreement": "The slab's 3 methods with dispersion span 0.02 eV, or 2% of r²SCAN+rVV10's value.", "zero_point_term_to_add_eV": {"r²SCAN+rVV10": -0.18}}, {"quantity": "largest rise", "definition": "Each method's own largest rise from one state to a later one, between the reactants and the products, among the states that it calculated. In r²SCAN+rVV10 it's from the adsorbed complex to the saddle.", "eV": {"r²SCAN+rVV10": 0.3, "HSE06-D3(BJ)": 0.3, "rev-vdW-DF2": 0.26, "RPBE": 1.5}, "agreement": "The slab's 3 methods with dispersion span 0.04 eV, or 13% of r²SCAN+rVV10's value.", "zero_point_term_to_add_eV": {"r²SCAN+rVV10": -0.11}}, {"quantity": "adsorption energy", "definition": "The energy of the adsorbed complex less that of the reactants apart. It's negative where the gas binds. The value includes a change of the surface's own, in which La75–O91 parted. Only places near the reacting sites were searched.", "eV": {"r²SCAN+rVV10": -1.45, "HSE06-D3(BJ)": -1.61, "rev-vdW-DF2": -1.12, "RPBE": 1.37}, "agreement": "The slab's 3 methods with dispersion agree on the sign, and span 0.49 eV, or 34% of r²SCAN+rVV10's value. RPBE, without dispersion, has the opposite sign to r²SCAN+rVV10."}, {"quantity": "reaction energy", "definition": "The energy of the products apart less that of the reactants apart. It's negative where the step releases energy. The surface after was relaxed from this path's end, and may not be in its lowest form.", "eV": {"r²SCAN+rVV10": -1.68, "HSE06-D3(BJ)": -1.98, "rev-vdW-DF2": -1.46, "RPBE": -0.22}, "agreement": "The slab's 3 methods with dispersion agree on the sign, and span 0.52 eV, or 31% of r²SCAN+rVV10's value. RPBE, without dispersion, has the same sign as r²SCAN+rVV10."}, {"quantity": "reaction energy to the lowest product found", "definition": "The same equation's energy, to the lowest product of a separate search over sites and conformers, which a learned potential proposed and DFT relaxed. No path to that product was calculated. This case's series take this value. Its route or site, before it relaxed: at an OH bonded to three La, with that group's own hydrogen, from a start that also touches an OH bonded to three La. In it O86 is bonded to Hf109, La81 and La74; O93 is bonded to H96, Hf109, La74 and La78. The surface has also rebuilt (O65–La81 and La75–O101 formed, and O65–La75 and O71–La73 parted), which the value includes. It's the lower of the two in r²SCAN+rVV10, but in RPBE the product of the plain reaction energy lies lower.", "eV": {"r²SCAN+rVV10": -2.0, "HSE06-D3(BJ)": -2.22, "rev-vdW-DF2": -1.7, "RPBE": 0.13}, "agreement": "The slab's 3 methods with dispersion agree on the sign, and span 0.52 eV, or 26% of r²SCAN+rVV10's value. RPBE, without dispersion, has the opposite sign to r²SCAN+rVV10."}, {"quantity": "reaction energy before anything leaves", "definition": "The energy of the path's end less that of the reactants apart.", "eV": {"r²SCAN+rVV10": -1.95, "HSE06-D3(BJ)": -2.13, "rev-vdW-DF2": -1.66, "RPBE": 0.72}, "agreement": "The slab's 3 methods with dispersion agree on the sign, and span 0.47 eV, or 24% of r²SCAN+rVV10's value. RPBE, without dispersion, has the opposite sign to r²SCAN+rVV10."}, {"quantity": "desorption energy of what leaves", "definition": "The energy of the products apart less that of the path's end. It includes the surface's relaxation afterwards, and no barrier to it was searched for.", "eV": {"r²SCAN+rVV10": 0.28, "HSE06-D3(BJ)": 0.15, "rev-vdW-DF2": 0.2, "RPBE": -0.94}, "agreement": "The slab's 3 methods with dispersion agree on the sign, and span 0.13 eV, or 46% of r²SCAN+rVV10's value. RPBE, without dispersion, has the opposite sign to r²SCAN+rVV10.", "zero_point_term_to_add_eV": {"r²SCAN+rVV10": -0.09}}], "rate_constants": {"about": "log₁₀ of rates in s⁻¹ over one saddle at one site, by harmonic transition-state theory. Each takes its method's energies, and r²SCAN+rVV10's quantum vibrations of the atoms that the zero-point terms cover, with those under 50 cm⁻¹ raised to that. The spread is that of the methods with dispersion. It isn't the whole error, since tunnelling, other paths, anharmonic motion and the other atoms' entropy are left out. None is given where a barrier is too low for the theory, or from a molecule that the method binds by under 3kT. They haven't been checked against measurements, and aren't rates of growth or etching.", "tables": [{"of": "From the adsorbed complex over the saddle. The molecule can desorb instead, so this doesn't rank gases by how readily they react.", "rates": [{"celsius": 100, "log10_per_second": {"r²SCAN+rVV10": 10.4, "HSE06-D3(BJ)": 10.4, "rev-vdW-DF2": 11.0, "RPBE": null}, "spread_in_decades": 0.6}, {"celsius": 200, "log10_per_second": {"r²SCAN+rVV10": 11.0, "HSE06-D3(BJ)": 11.0, "rev-vdW-DF2": 11.4, "RPBE": null}, "spread_in_decades": 0.4}, {"celsius": 300, "log10_per_second": {"r²SCAN+rVV10": 11.4, "HSE06-D3(BJ)": 11.4, "rev-vdW-DF2": 11.8, "RPBE": null}, "spread_in_decades": 0.4}, {"celsius": 400, "log10_per_second": {"r²SCAN+rVV10": 11.7, "HSE06-D3(BJ)": 11.7, "rev-vdW-DF2": 12.0, "RPBE": null}, "spread_in_decades": 0.3}]}, {"of": "Backwards from the path's end over the saddle. The molecule can desorb instead, so this doesn't rank gases by how readily they react.", "rates": [{"celsius": 100, "log10_per_second": {"r²SCAN+rVV10": 3.9, "HSE06-D3(BJ)": null, "rev-vdW-DF2": 4.0, "RPBE": null}}, {"celsius": 200, "log10_per_second": {"r²SCAN+rVV10": 5.8, "HSE06-D3(BJ)": null, "rev-vdW-DF2": null, "RPBE": null}}, {"celsius": 300, "log10_per_second": {"r²SCAN+rVV10": 7.0, "HSE06-D3(BJ)": null, "rev-vdW-DF2": null, "RPBE": null}}, {"celsius": 400, "log10_per_second": {"r²SCAN+rVV10": 7.8, "HSE06-D3(BJ)": null, "rev-vdW-DF2": null, "RPBE": null}}]}]}, "notes": ["HSE06-D3(BJ)'s exact exchange is on VASP's coarser grid (PRECFOCK = Fast). "], "states": {"about": "All of these are r²SCAN+rVV10's, unless a key names another method. An atom's number is its place in the cell, and a bonded neighbour is any atom within about 1.3 times the sum of the covalent radii, which at a saddle can be a mere contact. Energies count from the surface before the step, with any arriving gas far away. An imaginary wavenumber is from DFT's curvature along a direction that the optimiser's model gave, so its size is roughly a lower limit. Stiff vibrations are the harmonic ones above 1300 cm⁻¹, of the atoms around the reacting bonds alone. A slab's gap and edges are those of the whole thin slab at its k-points, surface states and underside included, so they aren't the material's own. Where a molecule has no bound empty level, its LUMO is a state of its box. The dipole is the whole cell's, and is positive where its positive end is on top. Bader's charges are from VASP's smooth valence density, in basins that critic2 found, and in tests lay up to 0.23 e from those of our DFT code (about 6% of Si's, and 10% of H's). Bader's charges are left out where their basins were doubtful, and on a slab with covalent bonds between like atoms, where their signs can mislead. Hirshfeld's are on another scale, and are usually several times smaller. ", "in_order": [{"state": "the surface before the step", "is": "a minimum", "lengths_Å": {"O91–H94": 0.96}, "stiff_vibrations_per_cm": [2991, 3827], "bonded_neighbours_Å": {"O91": "H94 0.96, La76 2.47, La79 2.61, La75 2.83", "H94": "O91 0.96"}, "bader_charges_e": {"O91": -1.38, "H94": 0.61}, "gap_eV": {"r²SCAN+rVV10": 3.76, "HSE06-D3(BJ)": 4.36}, "band_edges_from_the_vacuum_eV": {"r²SCAN+rVV10": {"highest_filled": -4.62, "lowest_empty": -0.86}, "HSE06-D3(BJ)": {"highest_filled": -5.23, "lowest_empty": -0.87}}, "dipole_e_Å": 0.69}, {"state": "the arriving gas", "is": "a molecule of HfC₁₁H₂₃N₃", "lengths_Å": {"Hf109–N121": 2.04}, "bonded_neighbours_Å": {"Hf109": "N139 2.04, N121 2.04, N130 2.05, C113 2.51, C112 2.53, C114 2.54, C110 2.55, C111 2.56", "N121": "C122 1.44, C120 1.46, Hf109 2.04"}, "hirshfeld_charges_e": {"N121": -0.26}, "homo_lumo_gap_eV": {"r²SCAN+rVV10": 3.76, "HSE06-D3(BJ)": 4.57}}, {"state": "the adsorbed complex", "is": "a minimum off the path, the lowest that was found with the gas whole, which may lie at another site", "energy_eV": -1.45, "lengths_Å": {"Hf109–N121": 2.18, "Hf109–O91": 2.15, "H136–La76": 2.73}, "bonded_neighbours_Å": {"La76": "O85 2.25, O64 2.32, O82 2.39, O102 2.51, O88 2.54, O91 2.81", "O91": "H94 0.98, Hf109 2.15, La79 2.61, La76 2.81", "Hf109": "N139 2.10, N121 2.18, N130 2.19, O91 2.15, C114 2.49, C113 2.50, C110 2.51, C111 2.54, C112 2.55", "N121": "C122 1.45, C120 1.45, Hf109 2.18", "H136": "C131 1.09"}, "gap_eV": {"r²SCAN+rVV10": 2.92, "HSE06-D3(BJ)": 3.59}, "dipole_e_Å": 0.18, "other_bonds_since_the_reactants": "La75–O91 parted"}, {"state": "the path's start", "is": "a minimum", "energy_eV": -1.41, "lengths_Å": {"H94–N121": 2.23, "Hf109–O91": 2.19, "O91–H94": 0.97, "Hf109–N121": 2.17}, "other_bonds_since_the_reactants": "La75–O91 parted"}, {"state": "the saddle", "is": "a saddle", "energy_eV": -1.15, "lengths_Å": {"H94–N121": 1.38, "Hf109–O91": 2.15, "O91–H94": 1.16, "Hf109–N121": 2.29}, "angles_deg": {"O91–H94–N121": 145, "Hf109–N121–H94": 69, "H94–O91–Hf109": 78, "N121–Hf109–O91": 66}, "imaginary_wavenumber_per_cm": 890, "bonded_neighbours_Å": {"O91": "H94 1.16, Hf109 2.15, La79 2.55, La76 2.66", "H94": "O91 1.16, Hf109 2.21", "Hf109": "N130 2.08, N139 2.11, N121 2.29, O91 2.15, H94 2.21, C113 2.52, C114 2.55, C112 2.56, C111 2.62, C110 2.62", "N121": "C122 1.45, C120 1.46, Hf109 2.29"}, "gap_eV": {"r²SCAN+rVV10": 3.21, "HSE06-D3(BJ)": 3.95}, "dipole_e_Å": 0.34, "other_bonds_since_the_reactants": "La75–O91 parted"}, {"state": "the path's end", "is": "a minimum", "energy_eV": -1.95, "lengths_Å": {"H94–N121": 1.03, "Hf109–O91": 1.97, "O91–H94": 2.3, "Hf109–N121": 2.52}, "bonded_neighbours_Å": {"O91": "Hf109 1.97, La79 2.51, La76 2.53", "H94": "N121 1.03", "Hf109": "O91 1.97, N130 2.11, N139 2.13, N121 2.52, C114 2.56, C113 2.57, C110 2.61, C112 2.63, C111 2.64", "N121": "H94 1.03, C122 1.47, C120 1.48, Hf109 2.52"}, "gap_eV": {"r²SCAN+rVV10": 3.15, "HSE06-D3(BJ)": 3.81}, "dipole_e_Å": 0.42, "other_bonds_since_the_reactants": "La75–O91 parted"}, {"state": "the surface after the step", "is": "a minimum", "lengths_Å": {"Hf109–O91": 1.92}, "stiff_vibrations_per_cm": [2973], "bonded_neighbours_Å": {"O91": "Hf109 1.92, La76 2.47, La79 2.48", "Hf109": "O91 1.92, N130 2.05, N139 2.06, C111 2.53, C112 2.54, C113 2.57, C110 2.58, C114 2.59"}, "gap_eV": {"r²SCAN+rVV10": 3.71, "HSE06-D3(BJ)": 4.31}, "band_edges_from_the_vacuum_eV": {"r²SCAN+rVV10": {"highest_filled": -4.6, "lowest_empty": -0.89}, "HSE06-D3(BJ)": {"highest_filled": -5.17, "lowest_empty": -0.86}}, "dipole_e_Å": 0.56, "other_bonds_since_the_reactants": "La75–O91 parted"}, {"state": "the leaving gas", "is": "a molecule of C₂H₇N", "lengths_Å": {"H94–N121": 1.01}, "bonded_neighbours_Å": {"H94": "N121 1.01", "N121": "H94 1.01, C122 1.45, C120 1.45"}, "bader_charges_e": {"H94": 0.39, "N121": -1.14}, "hirshfeld_charges_e": {"H94": 0.1, "N121": -0.17}, "homo_lumo_gap_eV": {"r²SCAN+rVV10": 5.13, "HSE06-D3(BJ)": 5.61}}]}, "structures": {"about": "Positions in Å of the reacting groups and the atoms that hold them, with the vacuum along +z. The slab is periodic in its plane, so two bonded atoms may be printed a cell apart. The minima and saddles are r²SCAN+rVV10's.", "the path's start": "La76 0.05 4.62 16.16; La79 3.67 4.58 15.84; O91 2.14 4.54 17.97; H94 2.03 5.50 18.03; Hf109 3.15 4.23 19.89; C110 5.51 4.12 18.76; C111 5.52 5.27 19.58; C112 5.39 4.85 20.93; C113 5.30 3.43 20.93; C114 5.37 2.99 19.59; H115 5.66 4.10 17.69; H116 5.61 6.28 19.22; H117 5.34 5.49 21.79; H118 5.17 2.81 21.81; H119 5.32 1.96 19.25; C120 1.27 6.58 20.23; N121 2.68 6.34 19.99; C122 3.38 7.54 20.42; H123 1.04 6.64 21.31; H124 0.93 7.53 19.78; H125 0.64 5.78 19.82; H126 4.47 7.44 20.35; H127 3.09 8.42 19.82; H128 3.15 7.80 21.47; C129 1.36 3.01 22.25; N130 2.22 4.05 21.73; C131 2.57 4.95 22.82; H132 0.97 2.38 21.46; H133 1.88 2.36 22.98; H134 0.50 3.45 22.78; H135 3.20 4.45 23.58; H136 3.12 5.82 22.45; H137 1.68 5.32 23.34; C138 2.85 1.04 20.14; N139 2.42 2.23 19.42; C140 1.12 1.93 18.86; H141 3.84 1.15 20.58; H142 2.15 0.77 20.95; H143 2.87 0.15 19.48; H144 0.75 2.75 18.24; H145 0.35 1.75 19.64; H146 1.12 1.00 18.26", "the saddle": "La76 0.05 4.66 16.29; La79 3.64 4.53 15.89; O91 2.13 4.31 17.93; H94 1.95 5.29 18.53; Hf109 2.88 3.79 19.87; C110 5.31 4.08 18.94; C111 5.14 5.11 19.89; C112 4.97 4.51 21.16; C113 5.03 3.11 20.99; C114 5.24 2.84 19.62; H115 5.54 4.21 17.89; H116 5.18 6.17 19.68; H117 4.82 5.03 22.09; H118 4.92 2.38 21.78; H119 5.32 1.87 19.16; C120 0.45 5.70 20.14; N121 1.86 5.83 19.79; C122 2.32 7.16 20.14; H123 0.29 5.71 21.23; H124 -0.15 6.51 19.70; H125 0.05 4.75 19.76; H126 3.38 7.30 19.93; H127 1.77 7.94 19.56; H128 2.16 7.40 21.20; C129 1.08 2.55 22.23; N130 1.93 3.59 21.71; C131 2.12 4.59 22.74; H132 0.87 1.79 21.48; H133 1.53 2.04 23.10; H134 0.11 2.95 22.57; H135 2.73 4.21 23.57; H136 2.61 5.49 22.34; H137 1.16 4.91 23.18; C138 2.76 0.61 20.02; N139 2.29 1.83 19.37; C140 0.95 1.59 18.84; H141 3.80 0.69 20.33; H142 2.18 0.36 20.92; H143 2.67 -0.26 19.35; H144 0.62 2.44 18.24; H145 0.20 1.44 19.63; H146 0.92 0.67 18.23", "the path's end": "La76 0.07 4.68 16.30; La79 3.62 4.52 15.91; O91 2.03 4.28 17.84; H94 1.59 6.36 18.71; Hf109 2.68 3.96 19.67; C110 5.18 4.26 18.94; C111 4.95 5.32 19.85; C112 4.71 4.77 21.13; C113 4.79 3.37 21.02; C114 5.07 3.05 19.67; H115 5.49 4.35 17.91; H116 5.02 6.38 19.62; H117 4.52 5.33 22.03; H118 4.63 2.66 21.82; H119 5.19 2.06 19.25; C120 0.25 6.17 20.17; N121 1.66 6.26 19.74; C122 2.24 7.51 20.24; H123 0.20 6.05 21.25; H124 -0.31 7.07 19.88; H125 -0.22 5.31 19.70; H126 3.24 7.66 19.84; H127 1.63 8.38 19.96; H128 2.30 7.48 21.33; C129 0.59 2.86 21.86; N130 1.58 3.83 21.46; C131 1.81 4.72 22.58; H132 0.40 2.13 21.08; H133 0.89 2.31 22.77; H134 -0.38 3.34 22.11; H135 2.36 4.22 23.40; H136 2.39 5.60 22.29; H137 0.86 5.08 23.02; C138 2.69 0.80 20.17; N139 2.27 1.90 19.33; C140 1.02 1.53 18.69; H141 3.71 0.95 20.56; H142 2.03 0.64 21.04; H143 2.69 -0.15 19.61; H144 0.72 2.30 17.97; H145 0.17 1.42 19.39; H146 1.10 0.56 18.19"}, "run_times": ["search for the step's paths with the learned potential PET-MAD and D3(BJ) (146 atoms): 7,791 s on 16 vCPUs (AMD EPYC).", "first guesses at the step's saddles with the learned potential PET-MAD and D3(BJ) (146 atoms): 710 s on 16 vCPUs (AMD EPYC).", "searches for saddles and their ends with a learned potential, and not DFT, 3 runs (146 atoms): 34 to 271 s each on one shared H100.", "turning groups about their bonds, with no energies: 5 s on 4 vCPUs (AMD EPYC).", "relaxations with a learned potential, and not DFT, 2 runs (136 to 146 atoms): 34 to 63 s each on one shared H100.", "checks of the proposed structures with the learned potential PET-MAD and D3(BJ), 2 runs (146 atoms): 114 to 1,275 s each on 8 vCPUs (AMD EPYC).", "r²SCAN+rVV10 relaxation in VASP, with the learned potential PET-MAD choosing the steps, 12 runs (108 to 146 atoms): 805 to 10,307 s each on 32 vCPUs (AMD EPYC, Intel Xeon).", "r²SCAN+rVV10 single point in VASP, after a rough start in RPBE, 14 runs (108 to 146 atoms): 722 to 12,593 s each on 32 vCPUs (AMD EPYC, Intel Xeon).", "r²SCAN+rVV10 relaxation of a molecule in VASP, with the learned potential PET-MAD choosing the steps, 3 runs (10 to 38 atoms): 109 to 2,849 s each on 8 vCPUs (AMD EPYC).", "r²SCAN+rVV10 single point of a molecule in VASP, after a rough start in RPBE, 3 runs (10 to 38 atoms): 119 to 1,393 s each on 8 vCPUs (AMD EPYC).", "r²SCAN+rVV10 search for saddles and their ends in VASP, with the learned potential PET-MAD choosing the steps (146 atoms): 88,240 s on 32 vCPUs (AMD EPYC).", "search for the lowest product with the learned potential PET-MAD and D3(BJ) (146 atoms): 1,062 s on 16 vCPUs (AMD EPYC).", "relaxations with the learned potential PET-MAD and D3(BJ) (136 atoms): 211 s on 16 vCPUs (AMD EPYC).", "rev-vdW-DF2 single point in VASP, after a rough start in RPBE, 6 runs (108 to 146 atoms): 681 to 3,244 s each on 16 vCPUs (AMD EPYC, Intel Xeon).", "RPBE single point in VASP, after a rough start in RPBE, 6 runs (108 to 146 atoms): 712 to 2,401 s each on 16 vCPUs (AMD EPYC, Intel Xeon).", "HSE06-D3(BJ) single point in VASP, after a rough start in RPBE, 6 runs (108 to 146 atoms): 2,211 to 11,584 s each on 32 vCPUs (AMD EPYC).", "rev-vdW-DF2 single point of a molecule in VASP, after a rough start in RPBE, 2 runs (10 to 38 atoms): 49 to 1,259 s each on 8 vCPUs (AMD EPYC).", "RPBE single point of a molecule in VASP, after a rough start in RPBE, 2 runs (10 to 38 atoms): 40 to 496 s each on 8 vCPUs (AMD EPYC).", "HSE06-D3(BJ) single point of a molecule in VASP, after a rough start in RPBE, 2 runs (10 to 38 atoms): 54 to 161 s each on 8 vCPUs (Intel Xeon).", "r²SCAN+rVV10 force constants by finite differences in VASP, 5 runs (108 to 146 atoms): 6,855 to 24,151 s each on 32 vCPUs (AMD EPYC, Intel Xeon).", "r²SCAN+rVV10 force constants by finite differences in VASP, 2 runs (10 to 38 atoms): 2,364 to 13,114 s each on 8 vCPUs (AMD EPYC, Intel Xeon)."]}